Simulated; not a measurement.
{"formula": "LaYTe6", "space_group": "Amm2", "property": "electric field gradients and quadrupole couplings", "method": {"name": "r²SCAN+rVV10", "program": "dft", "known_error": "In our tests on 74 crystals, 83 quadrupole couplings of various elements lay typically 10% from the measured ones, and within 25% four times in five, though small ones can be far off."}, "notes": ["The gradients are for atoms at rest. Vzz is the tensor's principal value of largest size. A coupling is the size of eQVzz/h, for the isotope's tabulated quadrupole moment Q (Stone, IAEA, INDC(NDS)-0833, 2021). A site's number counts its element's sites in the structure's order.", "Spin–orbit coupling is left out, which can move the gradients at and beside Te. In our tests it moved some heavy elements' by next to nothing, and Bi's in Bi₂Se₃ by over half."], "caution": "Some of these results are doubtful; see the notes after them.", "values": {"sites": {"La": {"Vzz_1e21_V_per_m2": 1.65, "asymmetry": 0.05, "Vzz_axis": "along c (towards a neighbouring Te)", "isotope": "139La", "quadrupole_coupling_size_MHz": 8.22, "highest_NQR_line_MHz": 1.76}, "Y": {"Vzz_1e21_V_per_m2": -0.24, "asymmetry": 0.59}, "Te1": {"Vzz_1e21_V_per_m2": -61.5, "asymmetry": 0.03}, "Te2": {"Vzz_1e21_V_per_m2": -62.0, "asymmetry": 0.12}, "Te3": {"Vzz_1e21_V_per_m2": -10.0, "asymmetry": 0.14}, "Te4": {"Vzz_1e21_V_per_m2": -62.2, "asymmetry": 0.04}, "Te5": {"Vzz_1e21_V_per_m2": 0.89, "asymmetry": 0.83}, "Te6": {"Vzz_1e21_V_per_m2": -61.0, "asymmetry": 0.11}}}, "structure": {"cell": {"a": 4.396, "b": 4.331, "c": 26.181}, "sites": [["La", "2a", 0, 0, 0], ["Y", "2b", 0.5, 0, 0.3389], ["Te", "2a", 0, 0, 0.2431], ["Te", "2a", 0, 0, 0.6002], ["Te", "2a", 0, 0, 0.8724], ["Te", "2b", 0.5, 0, 0.0999], ["Te", "2b", 0.5, 0, 0.4617], ["Te", "2b", 0.5, 0, 0.7432]], "relaxed_in": "r²SCAN+rVV10", "starting_structure": "a calculated one from the Alexandria database"}, "ground_state": {"method": "r²SCAN+rVV10", "program": "dft", "energy_above_hull_meV_per_atom": 7, "magnetic_order": "none"}, "notes_on_the_results": {"notes": ["At Y, Te1, Te2, Te3, Te4, Te5 and Te6, a coarser mesh of k-points may change the gradient by up to a quarter, or by 0.04 × 10²¹ V/m² where it is small.", "Where the asymmetry is near 1, Vzz's sign and axis say little."]}, "run_times": {"this_property": ["r²SCAN+rVV10 single point with electric field gradients, 2 runs (8 atoms): 27 s (810 k-points) and 49 s (1,600 k-points) on 16 vCPUs (AMD EPYC)."]}}